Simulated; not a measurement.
{"formula": "Rb2Y2PtO6", "space_group": "C2/m", "property": "spin–orbit splittings at the band edges", "method": {"name": "r²SCAN with spin–orbit coupling", "program": "dft", "known_error": "In our tests on 11 semiconductors with no atom heavier than tellurium, r²SCAN's split-off energies were typically 5% under the measured ones (in Carrier and Wei, arXiv:cond-mat/0403409), while its gaps are usually too narrow, and its spin splittings have had only one test against measurement (Sakano et al., arXiv:1205.3005)."}, "notes": ["The bands, and so the gap, were made self-consistent with spin–orbit coupling, with no atom moved.", "The crystal has an inversion, which with time reversal keeps every level twofold, so no band's spins are split.", "Coordinates of k are in the reciprocal axes of the conventional cell.", "The remaining notes are on the crystal's structure and ground state.", "In our tests on compounds of Rh, Ir, Pd, Pt or Au with oxygen or a halogen, the gap in r²SCAN was typically 30 to 50% narrower than HSE06's, which may itself be too wide.", "With spin–orbit coupling a gap in r²SCAN is usually too narrow, so it needn't be nearer the real one than the gap without."], "values": {"r²SCAN_gap_without_the_coupling_eV": 2.7, "r²SCAN_gap_with_the_coupling_eV": 2.56, "valence_top_at": "near k = (0.21, 1, 0.15)", "conduction_bottom_at": "near k = (0.29, 1, 0.06)", "valence_spin_splitting_meV": 0, "valence_spin_splitting_coefficient_α_eV_Å": 0, "conduction_spin_splitting_meV": 0, "conduction_spin_splitting_coefficient_α_eV_Å": 0}, "structure": {"cell": {"a": 5.798, "b": 9.924, "c": 6.816, "beta": 105.21}, "sites": [["Rb", "4g", 0, 0.1639, 0], ["Y", "4h", 0, 0.3349, 0.5], ["Pt", "2c", 0, 0, 0.5], ["O", "4i", 0.2528, 0, 0.3334], ["O", "8j", 0.2047, 0.1557, 0.6651]], "relaxed_in": "r²SCAN", "starting_structure": "a calculated one from the Alexandria database"}, "ground_state": {"method": "r²SCAN", "program": "dft", "energy_above_hull_meV_per_atom": 67, "magnetic_order": "none"}, "notes_on_the_results": {"notes": ["Without the coupling, neither edge is a threefold level that lies clear of the other bands, so no split-off energy is given."]}, "run_times": {"this_property": ["r²SCAN+SOC single point with band energies (11 atoms, 48 k-points, with a search for the band edges over many further k-points): 8 s on 16 vCPUs (Intel Xeon)."]}}